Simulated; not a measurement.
{"formula": "Li2Mn3SbO8", "space_group": "C2/m", "property": "effective masses", "method": {"name": "r²SCAN+U without spin–orbit coupling or phonons, as the bare bands' conductivity masses, averaged over each edge's carriers at 300 K", "program": "The DFT code and BoltzTraP2 26.3.1", "known_error": "We have no test on magnets, whose masses depend strongly on the functional and the U."}, "notes": ["A carrier's mass is the harmonic mean over directions.", "The distance to the next band is the least at one k-point, among the states within 0.1 eV of the edge.", "A density-of-states mass is that of one band with both spins which would hold as many carriers.", "The moments are held in their order, which a real crystal may have lost at 300 K. Another order, even of nearly the same energy, can halve or double a heavy mass.", "These masses can depend strongly on the U, and with the same U two codes differed by a quarter in one of our tests. Real carriers in such a crystal may hop as small polarons, which are left out.", "Coordinates of k are in the reciprocal axes of the conventional cell.", "The remaining notes are on the crystal's structure and ground state.", "In our tests on oxides, the gap in r²SCAN with a U missed measured ones by 0.5 eV on average, and was about as often too wide as too narrow.", "r²SCAN+U can choose the wrong magnetic order, or give one to a crystal that really has none."], "caution": "Some of these results are doubtful; see the notes after them.", "values": {"electron_mass_mₑ": 1.2, "electron_masses_by_direction_mₑ": {"at 19° from a": 0.83, "along b": 1.5, "at 19° from the normal to the ab plane": 1.9}, "electron_density_of_states_mass_mₑ": 0.8, "effective_density_of_conduction_states_at_300_K_per_cm3": 1.8e+19, "conduction_bottom_at": "zone-boundary point k = (1, 0, 0)", "distance_to_the_next_conduction_band_of_its_spin_eV": 2.0, "distance_to_the_conduction_bottom_of_the_other_spin_eV": 0.27, "hole_mass_mₑ": 2.2, "hole_masses_by_direction_mₑ": {"along b": 1.1, "at 15° from the normal to the ab plane": 2.1, "at 15° from a": 31}, "hole_density_of_states_mass_mₑ": 2.2, "effective_density_of_valence_states_at_300_K_per_cm3": 8.2e+19, "valence_top_at": "zone-boundary point k = (1, 0, −0.5)", "distance_to_the_next_valence_band_of_its_spin_eV": 0.15, "distance_to_the_valence_top_of_the_other_spin_eV": 0.3}, "structure": {"cell": {"a": 10.024, "b": 6.079, "c": 6.173, "beta": 125.25}, "sites": [["Li", "4i", 0.3729, 0, 0.6054], ["Mn", "2a", 0, 0, 0], ["Mn", "4e", 0.25, 0.25, 0], ["Sb", "2c", 0, 0, 0.5], ["O", "4i", 0.2316, 0, 0.1852], ["O", "4i", 0.237, 0, 0.73], ["O", "8j", 0.0135, 0.2264, 0.7528]], "relaxed_in": "r²SCAN+U (U = 1.7 eV on Mn)", "starting_structure": "a calculated one from the Materials Project"}, "ground_state": {"method": "r²SCAN+U", "program": "dft", "energy_above_hull_meV_per_atom": 29, "magnetic_order": "ferrimagnetic"}, "notes_on_the_results": {"notes": ["The gap of these bands, 0.64 eV, is well under HSE06's, 2.09, but HSE06 can overstate the gaps of such compounds, so either may be the nearer.", "The remaining notes are on the crystal's structure and ground state.", "The crystal lies 29 meV per atom above another structure of this formula, one from the Materials Project in space group P31c.", "In rougher runs, whose k-points may differ, another magnetic order lies only 2.3 meV per Mn above the one that is given, and has a gap in r²SCAN+U that is about 0.4 eV wider."]}, "run_times": {"this_property": ["r²SCAN+U single point with band energies, 5 runs (14 atoms, 240 k-points, spin-polarised): from 27 s (bands at 100 k-points) to 42 s (bands at 320 k-points) on 16 vCPUs (Intel Xeon), summing to 2.7 min.", "BoltzTraP2, band interpolation and Boltzmann transport (14 atoms, 5 bands, 611 irreducible k-points): 9 s on 4 vCPUs (AMD EPYC).", "Together these used 43 vCPU-minutes."]}}